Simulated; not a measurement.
{"formula": "Hf2InC", "space_group": "P6_3/mmc", "property": "surface energy and work function", "of": {"face": "(1 0 -1 1)", "terminations": ["Hf, with C at 1.17 Å beneath it as cut", "In, with Hf at 0.47 Å and C at 1.17 Å beneath it as cut"]}, "method": {"name": "r²SCAN on a slab", "program": "dft", "known_error": "In our r²SCAN tests, work functions were 0.2 eV too low on average and up to 0.7 (37 faces of 16 crystals), and five elements' mean surface energies within 21% of measurement; compounds' are untested."}, "notes": ["The surface stress is rough: in our test on one face of a metal, it went from 0.8 to 1.9 N/m with the mesh and the thickness.", "The cut isn't flat, but goes round some atoms.", "The cut breaks 24.0 Hf–Hf (3.10 to 3.31 Å), 10.0 Hf–In (3.13 Å), 8.0 Hf–C (2.27 Å) and 8.0 In–In (3.31 Å) bonds per nm², for the two new faces together.", "The slab's two sides differ, so its energy and stress are their means, and any pair of numbers is in the order of the terminations.", "The slab is bare and stoichiometric. A learned potential (PET-OMat) chose its cut and starting positions, from which r²SCAN relaxed it, with its middle held. A reconstruction may have been missed, and no other thickness was tried.", "The values leave out spin–orbit coupling."], "values": {"mean_surface_energy_J_per_m2": 2.08, "work_function_eV": [3.55, 3.91], "mean_tensile_surface_stress_averaged_over_directions_N_per_m": 1.8, "outer_atoms_move_out_from_slab_middle_A": [{"Hf": -0.25}, {"In": -0.08}]}, "structure": {"cell": {"a": 3.314, "c": 14.784}, "sites": [["Hf", "4f", "1/3", "2/3", 0.5824], ["In", "2c", "1/3", "2/3", 0.25], ["C", "2a", 0, 0, 0]], "relaxed_in": "r²SCAN", "starting_structure": "a calculated one from the Materials Project", "slab": {"atoms": 32, "thickness_A": 11.3, "surface_cell": {"a": 3.31, "b": 15.15, "gamma": 83.7}}}, "ground_state": {"method": "r²SCAN", "program": "dft", "energy_above_hull_meV_per_atom": 0, "magnetic_order": "none"}, "run_times": {"this_property": ["The learned potential PET-OMat, first guess at the structure, which DFT may not use (8 atoms): 8 s on 4 vCPUs (Intel Xeon).", "The learned potential PET-OMat, screening and relaxations of candidate slabs, 3 runs (at most 112 atoms): from 37 s (1 face) to 3.1 min (13 faces) on 16 vCPUs (Intel Xeon), summing to 4.4 min.", "r²SCAN relaxation in a fixed cell (8 atoms, 121 k-points, cell with vacuum, 4 steps): 19 s on 4 vCPUs (AMD EPYC).", "r²SCAN relaxation in a fixed cell, 2 runs (32 atoms, 33 k-points, cell with vacuum, 6 steps): 59 s to 2.6 min each on 16 vCPUs (AMD EPYC).", "r²SCAN single point, 4 runs (8 atoms): from 21 s (1,445 k-points) to 3.0 min (1,564 k-points) on 4 vCPUs (AMD EPYC), summing to 6.7 min.", "r²SCAN single point, 2 runs (32 atoms, 68 k-points, cell with vacuum): 77 s to 3.1 min each on 16 vCPUs (AMD EPYC).", "Together these used 3.8 vCPU-hours.", "These runs were for 3 cuts of its faces together."]}}